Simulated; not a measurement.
{"formula": "ZrCrSi", "space_group": "Pnma", "property": "magnetic moments under pressure", "method": {"name": "r²SCAN, from cells of slightly less and more volume with the shape and atoms relaxed, at 0 K", "program": "dft", "known_error": "In our tests of r²SCAN on three strongly magnetic metals, the net moment's fall with pressure was within 12% of the measured one in two of them, but three times too small in YFe₂, and in 29 crystals whose d ln m/d ln V was 1 or more, another meta-GGA found no magnetic order in half, and typically differed by a factor of two in the rest."}, "notes": ["r²SCAN can give V, Cr or Mn moments that are too large, or that the real metal lacks, and may then make it far too soft. In one test, on ten metals in which a third or more of the atoms were of those elements and had at least 1 μB, three bulk moduli were 24 to 43% below the measured ones, and the rest within 18%.", "The remaining notes are on the crystal's structure and ground state.", "A real form can lie above another if it is made at high pressure or temperature. DFT can also misrank two forms, as r²SCAN puts rutile above anatase, and hcp Co above bcc.", "r²SCAN puts the magnetic metals Cr, Fe and Co too low in energy beside many of their compounds, so one that has been made can seem unstable, most of all where that element is among its competing phases.", "r²SCAN can give a metal moments that are too large, or that the real one lacks, and can choose the wrong order.", "r²SCAN's large moments on Cr made several metals' volumes over 5% too large in our tests."], "caution": "The crystal's structure or ground state is in some doubt; see the notes after the results.", "structure": {"cell": {"a": 6.721, "b": 3.7, "c": 7.93}, "sites": [["Zr", "4c", 0.0324, 0.25, 0.1709], ["Cr", "4c", 0.1309, 0.25, 0.5586], ["Si", "4c", 0.2631, 0.25, 0.8643]], "relaxed_in": "r²SCAN", "starting_structure": "a calculated one from the Materials Project"}, "values": {"log_moment_slope_with_log_volume": 1.46, "hydrostatic_bulk_modulus_GPa": 124}, "ground_state": {"method": "r²SCAN", "program": "dft", "energy_above_hull_meV_per_atom": 25, "magnetic_order": "antiferromagnetic"}, "notes_on_the_results": {"notes": ["With 2% less and more volume (steps of 0.02 in ln V), and the shape and atoms relaxed, in the same magnetic order, the pressure changes by +2.58 and −2.39 GPa, which is a bulk modulus of 124 GPa. Each 1% of volume changes a by 0.25%, b by 0.47% and c by 0.27%.", "The integral of the spin density's size, which is 1.17 μB per atom, changes by −3.01% when squeezed and by +2.83% when stretched, so d ln m/d ln V is 1.46.", "The remaining notes are on the crystal's structure and ground state.", "The crystal lies 25 meV per atom above another structure of this formula, one built by analogy with a form of ZrVSi, in space group P4/nmm."]}, "run_times": {"this_property": ["r²SCAN relaxation in a fixed cell, 6 runs (12 atoms, 480 k-points, spin-polarised): from 37 s to 82 s (both of those: 2 steps) on 16 vCPUs, summing to 6.3 min."]}}